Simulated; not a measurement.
{"formula": "Ca2GeS4", "space_group": "P2_1", "property": "effective masses", "method": {"name": "r²SCAN without spin–orbit coupling or phonons, as the bare bands' conductivity masses, averaged over each edge's carriers at 300 K", "program": "The DFT code and BoltzTraP2 26.3.1", "known_error": "In our tests against HSE06 with spin–orbit coupling, r²SCAN's mean masses were 8% off for the electrons of 12 semiconductors and 13% off for the holes of nine, which were mostly too light."}, "notes": ["A carrier's mass is the harmonic mean over directions.", "The distance to the next band is the least at one k-point, among the states within 0.1 eV of the edge.", "The remaining notes are on the crystal's structure and ground state.", "The gap in r²SCAN is typically 20 to 30% too narrow, by our tests."], "caution": "The crystal's structure or ground state is in some doubt; see the notes after the results.", "values": {"electron_mass_mₑ": 0.97, "electron_masses_by_direction_mₑ": {"along b": 0.67, "at 6° from c": 0.85, "at 6° from the normal to the bc plane": 2.4}, "electron_density_of_states_mass_mₑ": 1.0, "effective_density_of_conduction_states_at_300_K_per_cm3": 2.5e+19, "conduction_bottom_at": "Γ", "distance_to_the_next_conduction_band_eV": 0.19, "hole_mass_mₑ": 1.5, "hole_masses_by_direction_mₑ": {"along b": 0.61, "at 18° from the normal to the bc plane": 4.4, "at 18° from c": 6.4}, "hole_density_of_states_mass_mₑ": 2.5, "effective_density_of_valence_states_at_300_K_per_cm3": 9.8e+19, "valence_top_at": "Γ", "distance_to_the_next_valence_band_eV": 0.01}, "structure": {"cell": {"a": 6.539, "b": 6.745, "c": 7.68, "beta": 107.41}, "sites": [["Ca", "2a", 0.2194, 0, 0.0525], ["Ca", "2a", 0.2513, 0.0196, 0.5621], ["Ge", "2a", 0.241, 0.4651, 0.8083], ["S", "2a", 0.0112, 0.7327, 0.2608], ["S", "2a", 0.0338, 0.7311, 0.7533], ["S", "2a", 0.4304, 0.4073, 0.0927], ["S", "2a", 0.44, 0.4196, 0.6246]], "relaxed_in": "r²SCAN", "starting_structure": "a calculated one from the Open Quantum Materials Database"}, "ground_state": {"method": "r²SCAN", "program": "dft", "energy_above_hull_meV_per_atom": 58, "magnetic_order": "none"}, "notes_on_the_results": {"notes": ["The remaining notes are on the crystal's structure and ground state.", "The crystal lies 58 meV per atom above another structure of this formula, one from the Materials Project in space group Pnma."]}, "run_times": {"this_property": ["r²SCAN single point with band energies, 6 runs (14 atoms, 30 k-points): from 14 s (bands at 53 k-points) to 45 s (bands at 257 k-points) on 16 vCPUs (AMD EPYC), summing to 2.6 min.", "BoltzTraP2, band interpolation and Boltzmann transport (14 atoms, 9 bands, 634 irreducible k-points): 24 s on 4 vCPUs (AMD EPYC).", "Together these used 43 vCPU-minutes."]}}